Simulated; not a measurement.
{"fragment": "CHCHCCC", "formula": "C5H2", "face": "η₂-CuAl(001)", "about": "Part of a network of reactions for the thermal atomic layer deposition of CuAl on itself. The slab was cut from the crystal at rev-vdW-DF2's lattice (a = 12.064, b = 4.085, c = 6.914 Å), and is 11.3 Å thick, with its lowest 70% of atoms held and Al and Cu outermost. That cell is monoclinic, with β = 124.9°. In rev-vdW-DF2 it had the lowest surface energy of 43 endings of 6 low-index faces that aren't polar, each in its smallest cell, at chemical potentials midway between those of the film's equilibria with its two neighbouring solids. In rev-vdW-DF2's tests of this slab with Cl, CO and an adatom, a finer k-mesh than the energies' moved an energy of adsorption by up to 0.02 eV (1.6%), a wider cell (where the site was the same) by 0.01 eV (1.1%), and more held layers by 0.05 eV (3.6%), where the percentages are of those energies' mean size. The film is taken to be this form of the crystal, though it may grow in another, or be amorphous.", "method": "Plane-wave PAW DFT. rev-vdW-DF2 made the structures and vibrations, from starts that learned potentials proposed, and r²SCAN+rVV10, optB88-vdW and RPBE are single points on those structures. optB88-vdW is close kin to rev-vdW-DF2, so their agreement shows little, and RPBE has no dispersion, so it binds large fragments too weakly. A star marks what is adsorbed. Each fragment is alone in its cell on a clean face, where a film that grows is crowded and rough. Energies are electronic, with no zero-point energy unless they say so. The slab is Al60Cu55, with its lowest 80 atoms held, in a cell of 1.23 nm² by 27.5 Å, with a dipole correction. Its k-mesh is 2×2 shifted for structures and 3×3 shifted for energies, which are extrapolated from a Gaussian smearing of 0.2 eV. Each energy had a search for lower electronic states. rev-vdW-DF2's also tested for a magnet, and the other methods have spin only where it found one. Free molecules and solids were relaxed in rev-vdW-DF2 too, in cells and meshes of their own, and each method has one cutoff for them and the slab. Atoms count as bonded within 1.22 times the sum of their covalent radii plus 0.1 Å, and hollows of different stacking aren't told apart. Wavenumbers are with the slab held still, so by the reduced mass the stretch of a bond to one of its atoms is too low, by up to about half where that atom is much the lighter.", "search": "The learned potential PET-MAD relaxed 112 starts, which were made by docking it at random sites. It then tried 96 changes to the lowest. Another learned potential relaxed 144 more starts. DFT relaxed 5 of the proposed structures.", "known_errors": ["Against 9 binding energies of H, O and small molecules on Ru, Rh and Ir, derived from measurements, the mean absolute error was 0.33 eV (29% of the mean size) in rev-vdW-DF2, 0.49 (43%) in r²SCAN+rVV10, 0.33 (29%) in optB88-vdW and 0.29 (25%) in RPBE. In rev-vdW-DF2, all of them were too strong. RPBE's error is mostly that of NH₃ and two alkanes, which it binds too weakly or not at all. In rev-vdW-DF2, 7 differences between them of over 0.2 eV (0.61 on average) were 25% off, and 100% had the right sign. So rev-vdW-DF2 missed our pass mark (0.2 eV and 25%, with differences under 50% off and 85% right in sign). Trends between faces are barely tested. No measured case had a halogen, a precursor or a large ligand, or was on Mo or a compound.", "A random 75 early fragments were searched again, about three times as hard and from another seed. In rev-vdW-DF2 that found a state over 0.1 eV lower (3% of a mean formation energy) in 6 of them, by at most 0.8 eV. The larger ones among them had had about 50 to 65 starts on PET-MAD, where later ones have 112."], "first_starts_that_became_something_else_on_PET-MAD": {"cyclo[CCCCHCH]*": 1}, "formation_energy_eV": {"reaction": "5 CH4(g) → CHCHCCC* + 9 H2(g)", "rev-vdW-DF2": 7.56, "r²SCAN+rVV10": 8.48, "optB88-vdW": 7.33, "RPBE": 8.88, "range": "1.55 eV, 19% of their mean size (1.15 eV without RPBE)", "signs": "agree"}, "in_rev-vdW-DF2": {"bonded": "C to 2 Al; C to 1 Al and 1 Cu (×2)", "bonds_to_the_slab_Å": {"C1–Al(s)": [2.04, 2.09], "C3–Al(s)": [2.05], "C3–Cu(s)": [2.17], "C6–Al(s)": [2.0], "C6–Cu(s)": [2.25]}, "own_bonds_Å": {"C1–C2": 1.29, "C2–C3": 1.36, "C3–C4": 1.43, "C4–H5": 1.1, "C4–C6": 1.39, "C6–H7": 1.1}, "bader_charge_e": -2.65, "bader_charges_e": {"C1": -0.98, "C2": -0.36, "C3": -0.6, "C4": -0.0, "H5": 0.05, "C6": -0.77, "H7": 0.02}, "work_function_eV": {"clean": 4.09, "with_it": 4.21}, "d_band_centre_of_the_bonded_atoms_when_clean_eV": -3.45, "largest_move_of_a_slab_atom_Å": 0.55, "wavenumbers_cm-1": "157 165 212 235 314 333 376 430 507 551 595 760 911 916 1104 1227 1293 1412 1727 2987 3035", "poses_and_their_eV_above_it_on_the_structures_mesh": [["C to 2 Al; C to 1 Al and 1 Cu (×2)", 0.0], ["C to 2 Al; C to 1 Al and 1 Cu; C to 1 Al", 0.03], ["C to 1 Al and 1 Cu (×2); C to 2 Al", 0.22], ["C to 2 Al and 2 Cu; C to 1 Al (×3)", 0.44]], "structure_Å": "C1 0.00 0.00 1.51; C2 1.21 0.30 1.84; C3 2.50 0.66 1.58; C4 3.69 0.85 2.34; H5 3.67 0.58 3.41; C6 4.86 1.32 1.76; H7 5.74 1.40 2.42; Al(s) -0.50 1.53 0.18; Al(s) -0.31 -1.62 0.31; Al(s) 3.00 -0.29 -0.17; Cu(s) 2.12 2.00 -0.09; Cu(s) 5.53 0.03 0.05; Al(s) 4.65 2.43 0.12"}, "run_times": ["a search for a fragment's poses with the learned potential PET-MAD (122 atoms): 1,133 s on 16 vCPUs (Intel Xeon).", "relaxations with a learned potential, and not DFT (122 atoms): 12 s on one shared H100.", "rev-vdW-DF2 relaxation of a slab, 6 runs (115 to 122 atoms): 109 to 389 s each on 16 vCPUs (AMD EPYC, Intel Xeon).", "rev-vdW-DF2 single point on a slab, with a search for lower electronic states, 4 runs (115 to 122 atoms): 61 to 696 s each on 16 vCPUs (AMD EPYC, Intel Xeon).", "r²SCAN+rVV10 single point on a slab, with a search for lower electronic states, 2 runs (115 to 122 atoms): 171 to 293 s each on 16 vCPUs (AMD EPYC).", "optB88-vdW single point on a slab, with a search for lower electronic states, 2 runs (115 to 122 atoms): 88 to 266 s each on 16 vCPUs (Intel Xeon).", "RPBE single point on a slab, with a search for lower electronic states, 2 runs (115 to 122 atoms): 43 to 189 s each on 16 vCPUs (AMD EPYC, Intel Xeon).", "rev-vdW-DF2 force constants of an adsorbate by finite differences in the DFT code, 2 runs (122 atoms): 486 to 565 s each on 16 vCPUs (AMD EPYC, Intel Xeon)."]}